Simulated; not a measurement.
{"formula": "TbPt2Sn", "space_group": "P6_3/mmc", "property": "optical response and colour of a metal", "method": {"name": "r²SCAN", "program": "our DFT code", "known_error": "In our tests on 21 metals, its reflectance near 633 nm missed the measured one by 4 percentage points in the median, but by 19 to 28 in copper, TiN and AuAl₂, and in an earlier test by 38 in VN."}, "notes": ["The spectrum is that of independent particles, without local fields or spin–orbit coupling. The free electrons' damping isn't calculated, but taken as 0.1 eV. The transitions between bands are smeared by 0.1 eV, and their lifetimes, which would smooth peaks and dips, are left out.", "A reflectance is a flat surface's at normal incidence, and the colour is that of its mirror reflection in daylight. They and ε are means over polarisations. The film is free-standing and has that mean ε, and the sunlight is AM1.5G. The sphere is far smaller than the wavelength, and a value for a range is a mean over photon energy. The dip is the lowest clear local minimum from 390 to 750 nm, and its place is only rough.", "The 4f electrons of Tb are held in the core, so every transition from or to them is missing.", "The lowest plasmon is taken as the first energy at which ε₁ rises through zero with an ε₂ under 2, or under 5 if that zero is sharp. The strongest peak of energy loss can lie far higher. Over 8 eV ε₁ often grazes zero, so the plasmon can be many eV wide, and another zero could have counted. Its energy hasn't been tested against measurement.", "The remaining notes are on the crystal's structure and ground state.", "Tb is calculated as trivalent, with its 4f electrons held in the core, so their moment and levels are left out. Its PAW file is pslibrary's, regenerated with an added f projector that was set by agreement with VASP.", "The ground state's values with spin–orbit coupling are our DFT code's without it, plus the changes that VASP finds in r²SCAN, since our DFT code can't add it with our PAW files that hold 4f electrons in the core."], "caution": "The crystal's structure or ground state is in some doubt; see the notes after the results.", "structure": {"cell": {"a": 4.529, "c": 9.1}, "sites": [["Tb", "2c", "1/3", "2/3", 0.25], ["Pt", "4f", "1/3", "2/3", 0.5885], ["Sn", "2a", 0, 0, 0]], "relaxed_in": "r²SCAN", "starting_structure": "a calculated one from the Materials Project"}, "values": {"unscreened_plasma_energy_of_free_electrons_eV": 4.88, "least_unscreened_plasma_energy_over_polarisations_eV": 3.38, "polarisation_of_plasmon_and_onset": "across c", "lowest_plasmon_eV": 13.57, "interband_onset_eV": null, "reflectance_percent": {"450 nm": 34, "550 nm": 40, "633 nm": 52, "650 nm": 53}, "permittivity_at_633_nm": {"ε1": -3.0, "ε2": 11}, "dip_in_reflectance": {"wavelength_nm": 480, "reflectance_percent": 33}, "interband_ε2": {"0.5 eV": 36, "0.75 eV": 23, "1 eV": 38, "1.25 eV": 25, "1.5 eV": 15, "2 eV": 10, "3 eV": 10, "5 eV": 8.7}, "plasmonic_quality_−ε1/ε2_at_633_nm": 0.27, "colour_CIELAB": {"L*": 71, "a*": 8, "b*": 9, "C*": 12}, "sunlight_absorbed_by_an_opaque_piece_percent": 43, "daylight_through_a_10_nm_film_percent": 44, "width_of_hyperbolic_range_eV": 0.0, "absorption_of_a_small_sphere_in_water_um2_per_um3": {"400 to 700 nm": 21, "700 to 1350 nm": 6.1}, "mean_interband_ε2_from_800_to_2500_nm": 27}, "ground_state": {"method": "r²SCAN", "program": "our DFT code", "energy_above_hull_meV_per_atom": 0, "magnetic_order_without_4f_moments": "none"}, "notes_on_the_results": {"notes": ["The free electrons' plasma energy is 4.88 eV (5.5 across c and 3.4 along c). The plasmon is given for light polarised across c, where the crystal conducts best. That polarisation's ε₁ first rises through zero at 2.22 eV, but with an ε₂ of 8.4 that is too damped to count as a plasmon. The lowest zero that is sharp, or has little loss, is the plasmon at 13.57 eV.", "Up to 8 eV, the mean ε₂ of the transitions between bands has local peaks of 38 at 1.0 eV and 11 at 3.2 eV. For light polarised across c, the ε₂ of the transitions between bands is already over 1 at 0.3 eV, the lowest energy that is looked at, so no onset is given. A clear window, in which it stays under 1 just above the plasmon, is looked for only where the plasmon lies under 5 eV.", "Between 0.5 and 5 eV, a small sphere of it in water absorbs with its most prominent peak at 2.28 eV, where its cross-section for each volume is 25 μm² per μm³ and ε is −1.3 + 8.6i for the polarisation that absorbs most. By 5 eV that cross-section has risen further, to 43. The sphere's plasmon needs ε₁ near −3.5 and a small ε₂.", "From 5.62 eV to 6.77 eV, ε₁ is negative for one polarisation and positive for another, and that is the widest of several such stretches. But to count as hyperbolic it has to be larger in size than ε₂ in both, and no such range is 0.05 eV wide. Within that stretch it comes nearest at 5.93 eV, where ε is −2.7 + 9.5i across c and 1.9 + 6.9i along c.", "The remaining notes are on the crystal's structure and ground state.", "Learned potentials relaxed some other structures of this formula and put them higher, and DFT didn't calculate them, so one may still be lower."]}, "run_times": {"this_property": ["Our DFT code, r²SCAN single point with independent-particle optics (8 atoms, 500 k-points, 77 empty bands): 14 min on 4 vCPUs (AMD EPYC)."]}}